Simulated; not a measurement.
{"formula": "PbBiO2Cl", "space_group": "Cmcm", "property": "the gap and the moments in a hybrid functional", "method": {"name": "a hybrid functional, starting from the crystal as relaxed in r²SCAN", "program": "dft", "settings": {"hybrid": "B3LYP"}, "run_in": "B3LYP", "as_run": ["The DFT code calculated the crystal as relaxed in r²SCAN, with no atom moved, in B3LYP, which has 20% exact exchange at every range, with parameters fitted to molecules."], "in_general": "Bands and any moments are made self-consistent in the hybrid from the ground state's magnetic order, with atoms held and without spin–orbit coupling. The less a crystal screens, the more exact exchange it needs. In our tests against 125 nonmagnetic solids' measured gaps, HSE06 was mostly nearer where PBE0 gave under 5 eV, which averaged 0.5 too wide. PBE0 was nearer above. Beyond 6.5 eV both fell short. The DFT code gives the levels and the moments, and our own scripts find the band edges among them.", "caveats": ["Spin–orbit coupling, which is left out, may narrow this gap. In our tests on 266 insulators with bismuth, pooled over methods from PBE and r²SCAN to hybrids and G₀W₀, it took 0.45 eV off the gap in the median, and up to 1.7."]}, "notes": ["The DFT code calculated the crystal as relaxed in r²SCAN, with no atom moved, in B3LYP, which has 20% exact exchange at every range, with parameters fitted to molecules."], "structure": {"cell": {"a": 5.649, "b": 12.501, "c": 5.592}, "sites": [["Pb", "4c", 0, 0.1064, 0.25], ["Bi", "4c", 0, 0.4118, 0.25], ["O", "8e", 0.2634, 0, 0], ["Cl", "4c", 0, 0.7549, 0.25]], "relaxed_in": "r²SCAN", "starting_structure": "a measured one from the Crystallography Open Database"}, "values": {"band_gap_by_B3LYP_in_eV": 3.57}, "notes_on_the_results": {"notes": ["Band gap (B3LYP): 3.57 eV, indirect, from a point near k = (0.11, 0, 0.13) to Γ. At their nearest, the two edges' k-points lie 0.19 Å⁻¹ apart. The least direct gap is 3.58 eV, at Γ. Spin–orbit coupling, which is left out, may narrow this gap. In our tests on 266 insulators with bismuth, pooled over methods from PBE and r²SCAN to hybrids and G₀W₀, it took 0.45 eV off the gap in the median, and up to 1.7. r²SCAN's own gap is 2.57 eV, from a point near k = (0.58, 0, 0.42) to Γ, and its least direct gap is 2.58 eV. Here k is in the reciprocal axes of the conventional cell."]}, "run_times": {"this_calculation": ["B3LYP single point with band energies (10 atoms, 48 k-points, bands at 5 k-points): 14 s on 16 vCPUs (AMD EPYC)."]}}